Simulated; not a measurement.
{"series": "On surfaces of Al₂O₃ that end in a halide, SiHCl(CH₃)₂ hands one H to a metal atom, and leaves with one of the surface's halogen atoms", "what_changes": "the face or the site", "about": "These values are gathered from the members' own records, and the series may have further members that aren't given here. A pair of members is compared in the methods that have both. The methods disagree on it if two put it in opposite orders, each by more than any stated margin, and it's otherwise too close to tell if one is within that margin. Signs are counted likewise. A percentage is null where the mean size is within the margin. Agreement between methods doesn't show that they're right.", "quantities": [{"quantity": "the barrier from the lowest earlier minimum on the surface to the saddle, in eV", "methods_and_checks": ["A model of a step in thermal atomic layer etching. Materials and reagents are varied systematically, so this pair needn't be a known or workable etch. A star marks what is bound to the surface. Each gas is the one written molecule, though some would condense or form dimers, as those of Al and Ga do strongly. Plane-wave PAW DFT on slabs in the DFT code, with no zero-point terms. A learned potential proposed the structures, r²SCAN+rVV10 converged them, and any other method is a single point on those. This sort missed our check against the temperatures at which chlorosilanes begin to exchange Cl for F on fluoride powders, which tests only an order. Over 14 cases, the path's highest point over the free reagent in r²SCAN+rVV10 put 16 of 22 like pairs (73%) in the measured order, where the mark was 75% and chance gives 50%. No other reagent or sort of surface was tested. Si(CH₃)₄, which doesn't react, lay above SiCl₄ on 5 of the 5 fluorides that have both values, where the mark was 5 of 6. No single step's measured barrier was found. RPBE has no dispersion term, so can put a state that dispersion binds, as it does a large adsorbed molecule, far too high. The methods' agreement is therefore also counted without it. A search with twice the effort and another seed led DFT to a highest saddle or a product over 0.1 eV lower in 8 of 28 repeated cases (by up to 1.19 eV), and to another sort of outcome in 3. On bare oxides alone, it found a lower one in 4 of 7. "], "members": [{"member": "amorphous Al₂O₃ with 7.2 F per nm²", "note": "F* + SiHCl(CH₃)₂ → H* + SiFCl(CH₃)₂. Si goes to a terminal F of the same Al atom. It's on the prepared surface, which can rebuild to a lower form. Its own record lists a doubt. It counts from the gas bound at another site.", "r²SCAN+rVV10": 1.18, "HSE06-D3(BJ)": 1.22, "rev-vdW-DF2": 1.16, "RPBE": 1.04, "ωB97M-V": 1.28}, {"member": "fluorinated α-Al₂O₃(0001), with 10.2 F per nm²", "note": "F* + SiHCl(CH₃)₂ → H* + SiFCl(CH₃)₂. Si goes to a terminal F of the same Al atom. It's on the prepared surface, which can rebuild to a lower form. Its own record lists a doubt.", "r²SCAN+rVV10": 0.98, "HSE06-D3(BJ)": 0.95, "rev-vdW-DF2": 0.94, "RPBE": 0.87, "ωB97M-V": 1.03}, {"member": "fluorinated α-Al₂O₃(0001), with 15.3 F per nm²", "note": "F* + SiHCl(CH₃)₂ → H* + SiFCl(CH₃)₂. Si goes to a bridging F of the same Al atom. Its own record lists a doubt.", "r²SCAN+rVV10": 3.0, "HSE06-D3(BJ)": 2.97, "rev-vdW-DF2": 2.97, "RPBE": 3.53, "ωB97M-V": 2.93}], "agreement": {"margin": 0.03, "all methods but RPBE": {"on_each_member's_sign": {"agree": 3, "disagree": 0}, "on_each_pair's_order": {"agree": 3, "disagree": 0}}, "all methods": {"on_each_member's_sign": {"agree": 3, "disagree": 0}, "on_each_pair's_order": {"agree": 3, "disagree": 0}}, "HSE06-D3(BJ) against r²SCAN+rVV10": {"on_each_member's_sign": {"agree": 3, "disagree": 0}, "on_each_pair's_order": {"agree": 3, "disagree": 0}, "mean_difference": -0.00667, "mean_absolute_difference_as_percent_of_the_mean_size": 1.9, "mean_absolute_difference_in_changes_between_members_as_percent_of_their_mean_size": 3.5}, "rev-vdW-DF2 against r²SCAN+rVV10": {"on_each_member's_sign": {"agree": 3, "disagree": 0}, "on_each_pair's_order": {"agree": 3, "disagree": 0}, "mean_difference": -0.03, "mean_absolute_difference_as_percent_of_the_mean_size": 1.7, "mean_absolute_difference_in_changes_between_members_as_percent_of_their_mean_size": 1.0}, "ωB97M-V against r²SCAN+rVV10": {"on_each_member's_sign": {"agree": 3, "disagree": 0}, "on_each_pair's_order": {"agree": 3, "disagree": 0}, "mean_difference": 0.0267, "mean_absolute_difference_as_percent_of_the_mean_size": 4.3, "mean_absolute_difference_in_changes_between_members_as_percent_of_their_mean_size": 8.4}, "RPBE against r²SCAN+rVV10": {"on_each_member's_sign": {"agree": 3, "disagree": 0}, "on_each_pair's_order": {"agree": 3, "disagree": 0}, "mean_difference": 0.0933, "mean_absolute_difference_as_percent_of_the_mean_size": 15.1, "mean_absolute_difference_in_changes_between_members_as_percent_of_their_mean_size": 33.2}}}, {"quantity": "the largest rise on the whole way from the reactants to the products, any desorption included, in eV", "methods_and_checks": ["A model of a step in thermal atomic layer etching. Materials and reagents are varied systematically, so this pair needn't be a known or workable etch. A star marks what is bound to the surface. Each gas is the one written molecule, though some would condense or form dimers, as those of Al and Ga do strongly. Plane-wave PAW DFT on slabs in the DFT code, with no zero-point terms. A learned potential proposed the structures, r²SCAN+rVV10 converged them, and any other method is a single point on those. This sort missed our check against the temperatures at which chlorosilanes begin to exchange Cl for F on fluoride powders, which tests only an order. Over 14 cases, the path's highest point over the free reagent in r²SCAN+rVV10 put 16 of 22 like pairs (73%) in the measured order, where the mark was 75% and chance gives 50%. No other reagent or sort of surface was tested. Si(CH₃)₄, which doesn't react, lay above SiCl₄ on 5 of the 5 fluorides that have both values, where the mark was 5 of 6. No single step's measured barrier was found. RPBE has no dispersion term, so can put a state that dispersion binds, as it does a large adsorbed molecule, far too high. The methods' agreement is therefore also counted without it. A search with twice the effort and another seed led DFT to a highest saddle or a product over 0.1 eV lower in 8 of 28 repeated cases (by up to 1.19 eV), and to another sort of outcome in 3. On bare oxides alone, it found a lower one in 4 of 7. "], "members": [{"member": "amorphous Al₂O₃ with 7.2 F per nm²", "note": "F* + SiHCl(CH₃)₂ → H* + SiFCl(CH₃)₂. Si goes to a terminal F of the same Al atom. It's on the prepared surface, which can rebuild to a lower form. Its own record lists a doubt. It counts from the gas bound at another site.", "r²SCAN+rVV10": 1.22, "HSE06-D3(BJ)": 1.31, "rev-vdW-DF2": 1.16, "RPBE": 1.04, "ωB97M-V": 1.28}, {"member": "fluorinated α-Al₂O₃(0001), with 10.2 F per nm²", "note": "F* + SiHCl(CH₃)₂ → H* + SiFCl(CH₃)₂. Si goes to a terminal F of the same Al atom. It's on the prepared surface, which can rebuild to a lower form. Its own record lists a doubt.", "r²SCAN+rVV10": 1.01, "HSE06-D3(BJ)": 1.04, "rev-vdW-DF2": 0.94, "RPBE": 1.01, "ωB97M-V": 1.03}, {"member": "fluorinated α-Al₂O₃(0001), with 15.3 F per nm²", "note": "F* + SiHCl(CH₃)₂ → H* + SiFCl(CH₃)₂. Si goes to a bridging F of the same Al atom. Its own record lists a doubt.", "r²SCAN+rVV10": 3.0, "HSE06-D3(BJ)": 2.97, "rev-vdW-DF2": 2.97, "RPBE": 3.7, "ωB97M-V": 2.93}], "agreement": {"margin": 0.03, "all methods but RPBE": {"on_each_member's_sign": {"agree": 3, "disagree": 0}, "on_each_pair's_order": {"agree": 3, "disagree": 0}}, "all methods": {"on_each_member's_sign": {"agree": 3, "disagree": 0}, "on_each_pair's_order": {"agree": 2, "disagree": 0, "too_close_to_tell": 1}}, "HSE06-D3(BJ) against r²SCAN+rVV10": {"on_each_member's_sign": {"agree": 3, "disagree": 0}, "on_each_pair's_order": {"agree": 3, "disagree": 0}, "mean_difference": 0.03, "mean_absolute_difference_as_percent_of_the_mean_size": 2.9, "mean_absolute_difference_in_changes_between_members_as_percent_of_their_mean_size": 6.0}, "rev-vdW-DF2 against r²SCAN+rVV10": {"on_each_member's_sign": {"agree": 3, "disagree": 0}, "on_each_pair's_order": {"agree": 3, "disagree": 0}, "mean_difference": -0.0533, "mean_absolute_difference_as_percent_of_the_mean_size": 3.1, "mean_absolute_difference_in_changes_between_members_as_percent_of_their_mean_size": 2.0}, "ωB97M-V against r²SCAN+rVV10": {"on_each_member's_sign": {"agree": 3, "disagree": 0}, "on_each_pair's_order": {"agree": 3, "disagree": 0}, "mean_difference": 0.00333, "mean_absolute_difference_as_percent_of_the_mean_size": 2.9, "mean_absolute_difference_in_changes_between_members_as_percent_of_their_mean_size": 6.5}, "RPBE against r²SCAN+rVV10": {"on_each_member's_sign": {"agree": 3, "disagree": 0}, "on_each_pair's_order": {"agree": 2, "disagree": 0, "too_close_to_tell": 1}, "mean_difference": 0.173, "mean_absolute_difference_as_percent_of_the_mean_size": 16.8, "mean_absolute_difference_in_changes_between_members_as_percent_of_their_mean_size": 44.2}}}, {"quantity": "the saddle's energy from the gas, in eV", "methods_and_checks": ["A model of a step in thermal atomic layer etching. Materials and reagents are varied systematically, so this pair needn't be a known or workable etch. A star marks what is bound to the surface. Each gas is the one written molecule, though some would condense or form dimers, as those of Al and Ga do strongly. Plane-wave PAW DFT on slabs in the DFT code, with no zero-point terms. A learned potential proposed the structures, r²SCAN+rVV10 converged them, and any other method is a single point on those. This sort missed our check against the temperatures at which chlorosilanes begin to exchange Cl for F on fluoride powders, which tests only an order. Over 14 cases, the path's highest point over the free reagent in r²SCAN+rVV10 put 16 of 22 like pairs (73%) in the measured order, where the mark was 75% and chance gives 50%. No other reagent or sort of surface was tested. Si(CH₃)₄, which doesn't react, lay above SiCl₄ on 5 of the 5 fluorides that have both values, where the mark was 5 of 6. No single step's measured barrier was found. RPBE has no dispersion term, so can put a state that dispersion binds, as it does a large adsorbed molecule, far too high. The methods' agreement is therefore also counted without it. A search with twice the effort and another seed led DFT to a highest saddle or a product over 0.1 eV lower in 8 of 28 repeated cases (by up to 1.19 eV), and to another sort of outcome in 3. On bare oxides alone, it found a lower one in 4 of 7. "], "members": [{"member": "amorphous Al₂O₃ with 7.2 F per nm²", "note": "F* + SiHCl(CH₃)₂ → H* + SiFCl(CH₃)₂. Si goes to a terminal F of the same Al atom. It's on the prepared surface, which can rebuild to a lower form. Its own record lists a doubt.", "r²SCAN+rVV10": 0.31, "HSE06-D3(BJ)": 0.26, "rev-vdW-DF2": 0.38, "RPBE": 0.99, "ωB97M-V": 0.37}, {"member": "fluorinated α-Al₂O₃(0001), with 10.2 F per nm²", "note": "F* + SiHCl(CH₃)₂ → H* + SiFCl(CH₃)₂. Si goes to a terminal F of the same Al atom. It's on the prepared surface, which can rebuild to a lower form. Its own record lists a doubt.", "r²SCAN+rVV10": 0.23, "HSE06-D3(BJ)": 0.18, "rev-vdW-DF2": 0.32, "RPBE": 1.01, "ωB97M-V": 0.26}, {"member": "fluorinated α-Al₂O₃(0001), with 15.3 F per nm²", "note": "F* + SiHCl(CH₃)₂ → H* + SiFCl(CH₃)₂. Si goes to a bridging F of the same Al atom. Its own record lists a doubt.", "r²SCAN+rVV10": 2.71, "HSE06-D3(BJ)": 2.58, "rev-vdW-DF2": 2.72, "RPBE": 3.7, "ωB97M-V": 2.61}], "agreement": {"margin": 0.03, "all methods but RPBE": {"on_each_member's_sign": {"agree": 3, "disagree": 0}, "on_each_pair's_order": {"agree": 3, "disagree": 0}}, "all methods": {"on_each_member's_sign": {"agree": 3, "disagree": 0}, "on_each_pair's_order": {"agree": 2, "disagree": 0, "too_close_to_tell": 1}}, "HSE06-D3(BJ) against r²SCAN+rVV10": {"on_each_member's_sign": {"agree": 3, "disagree": 0}, "on_each_pair's_order": {"agree": 3, "disagree": 0}, "mean_difference": -0.0767, "mean_absolute_difference_as_percent_of_the_mean_size": 7.1, "mean_absolute_difference_in_changes_between_members_as_percent_of_their_mean_size": 3.2}, "rev-vdW-DF2 against r²SCAN+rVV10": {"on_each_member's_sign": {"agree": 3, "disagree": 0}, "on_each_pair's_order": {"agree": 3, "disagree": 0}, "mean_difference": 0.0567, "mean_absolute_difference_as_percent_of_the_mean_size": 5.2, "mean_absolute_difference_in_changes_between_members_as_percent_of_their_mean_size": 3.2}, "ωB97M-V against r²SCAN+rVV10": {"on_each_member's_sign": {"agree": 3, "disagree": 0}, "on_each_pair's_order": {"agree": 3, "disagree": 0}, "mean_difference": -0.00333, "mean_absolute_difference_as_percent_of_the_mean_size": 5.8, "mean_absolute_difference_in_changes_between_members_as_percent_of_their_mean_size": 6.5}, "RPBE against r²SCAN+rVV10": {"on_each_member's_sign": {"agree": 3, "disagree": 0}, "on_each_pair's_order": {"agree": 2, "disagree": 0, "too_close_to_tell": 1}, "mean_difference": 0.817, "mean_absolute_difference_as_percent_of_the_mean_size": 75.4, "mean_absolute_difference_in_changes_between_members_as_percent_of_their_mean_size": 12.5}}}, {"quantity": "the adsorption energy, in eV", "methods_and_checks": ["A model of a step in thermal atomic layer etching. Materials and reagents are varied systematically, so this pair needn't be a known or workable etch. A star marks what is bound to the surface. Each gas is the one written molecule, though some would condense or form dimers, as those of Al and Ga do strongly. Plane-wave PAW DFT on slabs in the DFT code, with no zero-point terms. A learned potential proposed the structures, r²SCAN+rVV10 converged them, and any other method is a single point on those. This sort missed our check against the temperatures at which chlorosilanes begin to exchange Cl for F on fluoride powders, which tests only an order. Over 14 cases, the path's highest point over the free reagent in r²SCAN+rVV10 put 16 of 22 like pairs (73%) in the measured order, where the mark was 75% and chance gives 50%. No other reagent or sort of surface was tested. Si(CH₃)₄, which doesn't react, lay above SiCl₄ on 5 of the 5 fluorides that have both values, where the mark was 5 of 6. No single step's measured barrier was found. RPBE has no dispersion term, so can put a state that dispersion binds, as it does a large adsorbed molecule, far too high. The methods' agreement is therefore also counted without it. A search with twice the effort and another seed led DFT to a highest saddle or a product over 0.1 eV lower in 8 of 28 repeated cases (by up to 1.19 eV), and to another sort of outcome in 3. On bare oxides alone, it found a lower one in 4 of 7. "], "members": [{"member": "amorphous Al₂O₃ with 7.2 F per nm²", "note": "F* + SiHCl(CH₃)₂ → H* + SiFCl(CH₃)₂. It's on the prepared surface, which can rebuild to a lower form. Its own record lists a doubt.", "r²SCAN+rVV10": -0.88, "HSE06-D3(BJ)": -0.96, "rev-vdW-DF2": -0.78, "RPBE": -0.05, "ωB97M-V": -0.92}, {"member": "fluorinated α-Al₂O₃(0001), with 10.2 F per nm²", "note": "F* + SiHCl(CH₃)₂ → H* + SiFCl(CH₃)₂. It's on the prepared surface, which can rebuild to a lower form. Its own record lists a doubt.", "r²SCAN+rVV10": -0.75, "HSE06-D3(BJ)": -0.77, "rev-vdW-DF2": -0.63, "RPBE": 0.14, "ωB97M-V": -0.77}, {"member": "fluorinated α-Al₂O₃(0001), with 15.3 F per nm²", "note": "F* + SiHCl(CH₃)₂ → H* + SiFCl(CH₃)₂. Its own record lists a doubt.", "r²SCAN+rVV10": -0.29, "HSE06-D3(BJ)": -0.38, "rev-vdW-DF2": -0.25, "RPBE": 0.17, "ωB97M-V": -0.32}], "agreement": {"margin": 0.03, "all methods but RPBE": {"on_each_member's_sign": {"agree": 3, "disagree": 0}, "on_each_pair's_order": {"agree": 3, "disagree": 0}}, "all methods": {"on_each_member's_sign": {"agree": 1, "disagree": 2}, "on_each_pair's_order": {"agree": 2, "disagree": 0, "too_close_to_tell": 1}}, "HSE06-D3(BJ) against r²SCAN+rVV10": {"on_each_member's_sign": {"agree": 3, "disagree": 0}, "on_each_pair's_order": {"agree": 3, "disagree": 0}, "mean_difference": -0.0633, "mean_absolute_difference_as_percent_of_the_mean_size": 9.9, "mean_absolute_difference_in_changes_between_members_as_percent_of_their_mean_size": 11.9}, "rev-vdW-DF2 against r²SCAN+rVV10": {"on_each_member's_sign": {"agree": 3, "disagree": 0}, "on_each_pair's_order": {"agree": 3, "disagree": 0}, "mean_difference": 0.0867, "mean_absolute_difference_as_percent_of_the_mean_size": 13.5, "mean_absolute_difference_in_changes_between_members_as_percent_of_their_mean_size": 13.6}, "ωB97M-V against r²SCAN+rVV10": {"on_each_member's_sign": {"agree": 3, "disagree": 0}, "on_each_pair's_order": {"agree": 3, "disagree": 0}, "mean_difference": -0.03, "mean_absolute_difference_as_percent_of_the_mean_size": 4.7, "mean_absolute_difference_in_changes_between_members_as_percent_of_their_mean_size": 3.4}, "RPBE against r²SCAN+rVV10": {"on_each_member's_sign": {"agree": 1, "disagree": 2}, "on_each_pair's_order": {"agree": 2, "disagree": 0, "too_close_to_tell": 1}, "mean_difference": 0.727, "mean_absolute_difference_as_percent_of_the_mean_size": 113.5, "mean_absolute_difference_in_changes_between_members_as_percent_of_their_mean_size": 72.9}}}, {"quantity": "the reaction energy, in eV", "methods_and_checks": ["A model of a step in thermal atomic layer etching. Materials and reagents are varied systematically, so this pair needn't be a known or workable etch. A star marks what is bound to the surface. Each gas is the one written molecule, though some would condense or form dimers, as those of Al and Ga do strongly. Plane-wave PAW DFT on slabs in the DFT code, with no zero-point terms. A learned potential proposed the structures, r²SCAN+rVV10 converged them, and any other method is a single point on those. This sort missed our check against the temperatures at which chlorosilanes begin to exchange Cl for F on fluoride powders, which tests only an order. Over 14 cases, the path's highest point over the free reagent in r²SCAN+rVV10 put 16 of 22 like pairs (73%) in the measured order, where the mark was 75% and chance gives 50%. No other reagent or sort of surface was tested. Si(CH₃)₄, which doesn't react, lay above SiCl₄ on 5 of the 5 fluorides that have both values, where the mark was 5 of 6. No single step's measured barrier was found. RPBE has no dispersion term, so can put a state that dispersion binds, as it does a large adsorbed molecule, far too high. The methods' agreement is therefore also counted without it. A search with twice the effort and another seed led DFT to a highest saddle or a product over 0.1 eV lower in 8 of 28 repeated cases (by up to 1.19 eV), and to another sort of outcome in 3. On bare oxides alone, it found a lower one in 4 of 7. "], "members": [{"member": "amorphous Al₂O₃ with 7.2 F per nm²", "note": "F* + SiHCl(CH₃)₂ → H* + SiFCl(CH₃)₂. It's on the prepared surface, which can rebuild to a lower form. Its own record lists a doubt.", "r²SCAN+rVV10": 0.35, "HSE06-D3(BJ)": 0.35, "rev-vdW-DF2": 0.31, "RPBE": 0.35, "ωB97M-V": 0.31}, {"member": "fluorinated α-Al₂O₃(0001), with 10.2 F per nm²", "note": "F* + SiHCl(CH₃)₂ → H* + SiFCl(CH₃)₂. It's on the prepared surface, which can rebuild to a lower form. Its own record lists a doubt.", "r²SCAN+rVV10": 0.26, "HSE06-D3(BJ)": 0.27, "rev-vdW-DF2": 0.22, "RPBE": 0.27, "ωB97M-V": 0.22}, {"member": "fluorinated α-Al₂O₃(0001), with 15.3 F per nm²", "note": "F* + SiHCl(CH₃)₂ → H* + SiFCl(CH₃)₂. Its own record lists a doubt.", "r²SCAN+rVV10": 0.74, "HSE06-D3(BJ)": 0.65, "rev-vdW-DF2": 0.62, "RPBE": 0.46, "ωB97M-V": 0.72}], "agreement": {"margin": 0.03, "all methods but RPBE": {"on_each_member's_sign": {"agree": 3, "disagree": 0}, "on_each_pair's_order": {"agree": 3, "disagree": 0}}, "all methods": {"on_each_member's_sign": {"agree": 3, "disagree": 0}, "on_each_pair's_order": {"agree": 3, "disagree": 0}}, "HSE06-D3(BJ) against r²SCAN+rVV10": {"on_each_member's_sign": {"agree": 3, "disagree": 0}, "on_each_pair's_order": {"agree": 3, "disagree": 0}, "mean_difference": -0.0267, "mean_absolute_difference_as_percent_of_the_mean_size": 7.4, "mean_absolute_difference_in_changes_between_members_as_percent_of_their_mean_size": 20.8}, "rev-vdW-DF2 against r²SCAN+rVV10": {"on_each_member's_sign": {"agree": 3, "disagree": 0}, "on_each_pair's_order": {"agree": 3, "disagree": 0}, "mean_difference": -0.0667, "mean_absolute_difference_as_percent_of_the_mean_size": 14.8, "mean_absolute_difference_in_changes_between_members_as_percent_of_their_mean_size": 16.7}, "ωB97M-V against r²SCAN+rVV10": {"on_each_member's_sign": {"agree": 3, "disagree": 0}, "on_each_pair's_order": {"agree": 3, "disagree": 0}, "mean_difference": -0.0333, "mean_absolute_difference_as_percent_of_the_mean_size": 7.4, "mean_absolute_difference_in_changes_between_members_as_percent_of_their_mean_size": 4.2}, "RPBE against r²SCAN+rVV10": {"on_each_member's_sign": {"agree": 3, "disagree": 0}, "on_each_pair's_order": {"agree": 3, "disagree": 0}, "mean_difference": -0.09, "mean_absolute_difference_as_percent_of_the_mean_size": 21.5, "mean_absolute_difference_in_changes_between_members_as_percent_of_their_mean_size": 60.4}}}]}